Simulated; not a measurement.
{"formula": "MgSiP2", "space_group": "Pna2_1", "property": "point defect", "of": {"defect": "Si on P's site", "site": ["P", "4a", 0.1029, 0.1458, 0.3997]}, "method": {"name": "r²SCAN supercell at one k-point, searched from several starting structures in PBEsol, corrected for its size, and set against HSE06's band edges", "program": "VASP 6.6.1, with our DFT code for the band edges and the permittivity, and pydefect 0.10.1 for the correction"}, "notes": ["The remaining notes are on the crystal's structure and ground state.", "The gap in r²SCAN is typically 20 to 30% too narrow, by our tests."], "caution": "Some of these results are doubtful; see the notes after them.", "values": {"host_band_gap_eV": 2.54, "stable_charges": [1, 0, -1], "transition_levels": [{"charges": "+1/0", "above_valence_band_eV": 0.48, "below_conduction_band_eV": 2.07}, {"charges": "0/-1", "above_valence_band_eV": 1.18, "below_conduction_band_eV": 1.36}], "formation_energy_with_fermi_level_at_valence_band_top_eV": {"+1": 1.33, "0": 1.81, "-1": 2.99}, "formation_energy_with_fermi_level_in_mid_gap_eV": 1.72, "growth_for_these_energies": {"favours_the_defect": "most", "chemical_potentials_from_elements_at_0_K_eV": {"Si": 0.0, "P": -0.54}, "in_equilibrium_with": ["elemental Si", "solid Mg₃P₂ from the Materials Project"]}, "opposite_growth": {"chemical_potentials_from_elements_at_0_K_eV": {"Si": -0.48, "P": -0.19}, "in_equilibrium_with": ["solid Mg₃P₂ from the Materials Project", "solid MgP₄ from the Materials Project"], "adds_to_formation_energy_eV": 0.83}, "unpaired_electrons": {"+1": 0, "0": 1, "-1": 0}, "capture_of_a_carrier": {"charge_before": 0, "captures": "electron", "zero_phonon_line_eV": 1.36, "relaxation_energy_eV": 0.26, "mean_phonon_energy_meV": 38, "huang_rhys_factor": 6.8, "classical_barrier_to_nonradiative_capture_eV": 1.17, "emission_peak_if_radiative_eV": 1.1, "emission_width_at_300_K_eV": 0.3}}, "structure": {"cell": {"a": 6.574, "b": 8.04, "c": 6.349}, "sites": [["Mg", "4a", 0.0881, 0.1205, 0], ["Si", "4a", 0.0694, 0.626, 0.0038], ["P", "4a", 0.0524, 0.6072, 0.3593], ["P", "4a", 0.1029, 0.1458, 0.3997]], "relaxed_in": "r²SCAN", "starting_structure": "a calculated one from the Alexandria database"}, "ground_state": {"method": "r²SCAN", "program": "our DFT code", "energy_above_hull_meV_per_atom": 0, "magnetic_order": "none"}, "notes_on_the_results": {"notes": ["Charges from +1 to −1 were calculated, in a supercell of 64 atoms whose images lie 12.2 Å apart. There, at one mean-value k-point, away from Γ, VASP relaxed ten defect structures with PBEsol, and then, with r²SCAN, the best at each charge that the defect held. A relaxation stops, often at its first step in the second functional, once it is predicted to gain under 4 meV more in the first or 8 meV in the second, and that gain is counted. One that runs out of steps may have up to 50 meV left. The size correction (after Kumagai and Oba) uses a static permittivity of 9.7 to 10.4 by axis. Of two sites it is on the one that is lowest at a charge of −1, by 0.06 eV in PBEsol. Its other charges were started only there, and on another site its levels may differ.", "Aligned by the mean electrostatic potential, HSE06's valence-band top lies 0.31 eV below r²SCAN's, and its conduction-band bottom 0.10 eV above r²SCAN's, whose gap is 2.13 eV with the supercell's settings. Unless it is said below, a deep level stays put while those edges move, so its depth changes by that edge's shift.", "At a charge of −1, it has 2 Si at 2.29 Å and 2 Mg at 2.57 Å, where P had 2 Si at 2.26 Å and 2 Mg at 2.56 Å. At a charge of 0, with one unpaired electron and 53% of the atoms' spin on one Si, it has 2 Si at 2.32 Å and 2 Mg at 2.68 Å, where P had 2 Si at 2.26 Å and 2 Mg at 2.56 Å. At a charge of +1, it has 2 Si at 2.32 to 2.38 Å, 1 P at 2.42 Å and 1 Mg at 2.65 Å, where P had 2 Si at 2.26 Å and 2 Mg at 2.56 Å (of which 1 Mg is now 3.25 Å away), and lies 0.7 Å off the site, and one P atom has moved 0.7 Å towards the defect's site.", "At a charge of 0 the defect can capture an electron from the conduction-band bottom, which frees 1.36 eV. The atoms then move, by 1.7 amu^½ Å in mass-weighted distance, and give 0.26 eV to phonons, so the emission peaks at 1.10 eV. Of that relaxation, 0.06 eV is the correction for the cell's size, mostly for the ions' polarisation beyond it. The motion and its forces are only those within the cell. By the forces that set off that motion, the phonons' mean energy is 38 meV, and so the Huang–Rhys factor is 6.8. That makes the band 0.23 eV wide at half its height in the cold, and 0.30 eV at 300 K. The two states' parabolas cross 1.2 eV up, which is the classical barrier to capture without light. Any error in HSE06's gap passes into these energies. Stiff modes rule the phonons' mean energy, so the Huang–Rhys factor is a lower bound. In our tests in GaN, this method's emission peaks were 0.15 to 0.9 eV too low.", "Only the nearest neighbours are listed, so longer bonds may be left out. HSE06 often makes so wide a gap too narrow, by a few tenths of an eV or, in the widest, by over 2 eV, so levels may lie further from one edge or both than is given, and one just inside the true gap may be missed. The edges' error also passes into the formation energies of charged states, and of those with a shallow or localised carrier.", "Another form of this crystal is 2 meV per atom lower, so this one may be unstable to a distortion that this supercell can't hold."], "on_the_method": {"known_error": "This sort of defect wasn't checked systematically, but donors' levels deeper than 0.1 eV were 0.4 eV from measured ones on average, and anion vacancies' 0.6 eV; formation energies were 0.5 eV off for Schottky and Frenkel pairs, nearly all in halides, and a like calculation of neutral oxygen vacancies was 0.8 eV off."}}, "run_times": {"this_property": ["Our DFT code, r²SCAN single point (16 atoms, 36 k-points): 12 s on 4 vCPUs (AMD EPYC).", "Our DFT code, HSE06 single point with band energies (16 atoms, 36 k-points, bands at 6 k-points): 2.0 min on 16 vCPUs (AMD EPYC).", "Our DFT code, r²SCAN single point with band energies (16 atoms, 64 k-points, bands at 4 k-points): 15 s on 4 vCPUs (AMD EPYC).", "Our DFT code, r²SCAN DFPT Γ-point phonons, permittivity and Born charges with their ground state (16 atoms, 48 k-points, 180-point k-mesh for the density and further k-points of its own for the field's response): 90 s on 16 vCPUs (AMD EPYC).", "pydefect, finite-size charge corrections, 19 runs: 2 to 3 s each on 4 vCPUs, summing to 39 s.", "Its runs, timed or not, include those on the perfect crystal, and any on an element, but not those behind its hull of competing phases."]}}